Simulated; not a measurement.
{"formula": "Ti4VZn5", "space_group": "Pmmm", "property": "orbital make-up of the electronic states", "method": {"name": "r²SCAN, with Löwdin's projections of the states", "program": "our DFT code", "known_error": "In our tests on 61 crystals, our DFT code and VASP agreed within 0.05 eV on a centre and 1 point on a share nine times in ten, but another choice of orbitals often changes a share by 10 to 60% of itself, and typically moves a centre by 0.1 eV, or by 0.3 for an early metal's d and 0.7 for a metal's p."}, "notes": ["Our DFT code projects the states on free atoms' orbitals, made orthogonal by Löwdin's method, and our own script averages over energy, so counts and shares are approximate.", "A shell's centre is the mean energy of the middle 80% of its filled states, over all its element's atoms, and its marks are the means around their 10% and 90% points. Its count includes its share of the bonds, so a formally empty shell has one too.", "In our tests against measurement (in arXiv:1505.05245 and arXiv:2007.11150), r²SCAN put the d states of Zn and Cd 1.6 to 3.2 eV too high.", "Energies are from the Fermi level, and states are counted down to −17 eV. A shell may have gaps between its marks, so its centre is a mean and needn't be a level. Weight in a distant band can pull a mark far out, and the centre too.", "Densities of states are of both spins, and are converged to about 5%, except beside narrow peaks and in dips. Those at the Fermi level are averaged over about 0.1 eV, so beside a steep edge they take in its tail.", "The rest of the states lies in shells that aren't named, such as most elements' outer s, or in no orbital, as between the atoms. Most metals' empty p shells aren't projected on, so their neighbours' counts and shares take in part of that weight.", "The remaining notes are on the crystal's structure and ground state.", "r²SCAN can give a metal moments that are too large, or that the real one lacks, and can choose the wrong order."], "structure": {"cell": {"a": 2.779, "b": 3.922, "c": 13.783}, "sites": [["Ti", "2q", 0, 0, 0.1953], ["Ti", "2q", 0, 0, 0.3976], ["V", "1a", 0, 0, 0], ["Zn", "1h", 0.5, 0.5, 0.5], ["Zn", "2t", 0.5, 0.5, 0.095], ["Zn", "2t", 0.5, 0.5, 0.2963]], "relaxed_in": "r²SCAN", "starting_structure": "a calculated one from the Alexandria database"}, "values": {"filled_shells": {"Ti 3d": {"electrons_per_atom": 3.2, "centre_eV": -1.47, "lower_mark_eV": -4.2, "upper_mark_eV": -0.3}, "V 3d": {"electrons_per_atom": 4.1, "centre_eV": -1.61, "lower_mark_eV": -3.8, "upper_mark_eV": -0.5}, "Zn 3d": {"electrons_per_atom": 9.9, "centre_eV": -7.26, "lower_mark_eV": -7.6, "upper_mark_eV": -6.9}}, "states_at_the_fermi_level_per_eV_per_atom": 0.5, "mean_states_per_eV_per_atom_in_ranges_from_the_fermi_level": {"−1.5 to 0 eV": 0.83, "−0.3 to 0 eV": 0.54, "0 to 0.3 eV": 0.45, "0 to 1.5 eV": 0.73}, "shares_at_the_fermi_level_percent": {"Ti 3d": 68, "V 3d": 14, "Zn 3d": 1, "the rest": 17}, "states_at_the_fermi_level_per_eV_per_atom_of_its_element": {"Ti 3d": 0.85, "V 3d": 0.69, "Zn 3d": 0.015}}, "ground_state": {"method": "r²SCAN", "program": "our DFT code", "energy_above_hull_meV_per_atom": 25, "magnetic_order": "antiferromagnetic"}, "notes_on_the_results": {"notes": ["Within 1.5 eV of the Fermi level the density of states, per eV and atom and averaged over about 0.1 eV, is highest (1.11) at −1.05 eV. It stays above half of that from −2.12 to −0.23 eV, which reaches beyond those 1.5 eV. Within 1.5 eV of the Fermi level it is lowest (0.44) at +0.20 eV.", "The remaining notes are on the crystal's structure and ground state.", "The crystal's relaxation began in space group P4/mmm with 10 atoms in the primitive cell, and didn't keep that symmetry."]}, "run_times": {"this_property": ["Our DFT code, r²SCAN single point with density of states (20 atoms, 195 k-points, 1,080-point k-mesh for the density of states, spin-polarised): 84 s on 16 vCPUs (Intel Xeon)."]}}